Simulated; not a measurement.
{"material": "amorphous SiO₂/largely crystalline HfO₂ with an oxide layer of 50% Sc and 50% Tc", "family": "dipole layers between amorphous silica and largely crystalline hafnia", "design": {"dopant": "Sc", "codopant": "Tc", "share": 50}, "added_cations_1e14_per_cm2": {"Sc": 3.63, "Tc": 3.63}, "method": "Learned potentials made this structure. NEP89 quenched the two films, and PET-MAD relaxed them, and then, with every mass set to 25 u, melted the middle of the stack at 5000 K, held it at 3200 K for 4.5 ps, cooled it to 1400 K in 9 ps and then to 100 K, and relaxed it. r²SCAN at 500 eV (PAW, Γ point, dipole correction) then relaxed it for up to 12 steps, towards 0.12 eV/Å. Atoms tagged 0 stayed where the potentials put them, and those tagged 2 moved as one body. The undoped stacks' and crystalline oxides' values were calculated beforehand in the DFT code, with the same PAW files. A threshold shift is the vacuum step of a blank, which is the same stack with a layer of HfO₂, less this stack's. In trials with Tc alone, no chain of bonds joined the silica to the hafnia in 8 of 11 cells. The shift of such a cell is that of two separate faces with the oxide between them, and not of a bonded gate stack.", "check_against_measurements": "This method missed its check: for six elements, differences between mean shifts were 0.32 V off, where 0.25 was allowed and predicting no change gives 0.44. That supports a large change's direction, and not its size. The other quantities are unchecked. Measured with Sc alone, in other stacks: −0.05 V for a whole film of its oxide, with fixed charge taken out (Adachi et al., ECS Transactions 11(4), 157, 2007). No measured shift was compared for Tc.", "limits": "There is no silicon channel, gate metal or fixed charge, and the layer was put at the interface by hand. The potentials have no explicit long-range electrostatics. PET-MAD's energies favour large dipoles more than r²SCAN's do, so it probably exaggerates differences between layers. The slab's free faces can set its gap. The melt's height is fixed by an assumed volume for each oxide, which the added thickness mostly repeats.", "note": "This is one small glass. Its step scatters from glass to glass by 0.6 to 1.2 V, depending on the layer, so only the mean of many is a prediction. A state's shares are as the DFT code divides it among the atoms, and another division would give other shares.", "zero_of_the_shifts": "The blank only adds HfO₂ to HfO₂, which should shift nothing, yet its vacuum step lies 0.26 ± 0.05 V from that of the stack with no layer, for an unknown cause. So the zero of these shifts is unsure by about that much, and those from the blank were mostly more negative than the measured ones. This layer's mean shift is negative from the blank and positive from the stack with no layer, so the calculation doesn't show which way it moves a threshold.", "threshold_shift_of_all_cells_V": {"mean": -0.241, "standard_error": 0.084, "cells": 105, "mean_from_the_stack_with_no_layer": 0.039}, "r2SCAN": {"vacuum_step_hafnia_less_silica_eV": -2.426, "slab_gap_eV": 1.252, "highest_filled_state_shares": {"O": 0.95, "Si": 0.03, "Hf": 0.0, "Sc": 0.02, "Tc": 0.0}, "lowest_empty_state_shares": {"O": 0.49, "Si": 0.0, "Hf": 0.02, "Sc": 0.01, "Tc": 0.48}, "threshold_shift_V": 0.736, "largest_force_left_eV_per_angstrom": 0.092, "dopants": {"Sc": {"effective_coordination_number": 4.19, "oxygen_bond_angstrom": 2.014, "share_of_its_oxygens_on_Si": 0.44, "share_of_its_oxygens_on_Hf": 0.44}, "Tc": {"effective_coordination_number": 3.93, "oxygen_bond_angstrom": 1.716, "share_of_its_oxygens_on_Si": 0.06, "share_of_its_oxygens_on_Hf": 0.38}}, "Si_O_Si_bridges": 42, "oxygens_on_one_Si": 12, "O_O_bonds": 0}, "structure_from_the_learned_potentials": {"cell_angstrom": [10.5, 10.5, 31.0], "elements": "O O O O O O O O O Si O O Si Si O Si Si Si O O O O O O O Si O O O O O Si O O O O O O O O O O Si Si Si O Si O O O Si O O O Si Si O O Si Si Si O Si O Si Si O O Si O Si Si O Hf O O O O O O O Hf Hf O O O Hf Hf O Hf O O O Hf Hf O Hf O O O Hf O O O O O O Hf O O O O Hf O O Hf O Hf Hf O O O O Hf O Hf O O O O O Hf O Hf Hf O Hf Hf O Hf O Hf O O O O Sc Tc O O O O O O O Tc Tc O Sc O O O Sc Tc O O O Sc O O O O", "tags": "1001000100101011101011011101100011011110001100100000001011101111101100002221211212211121211222111111121212112122211111221221121112222212212221221111111111111111111111111111", "positions_angstrom": [[0.294, 3.104, 12.024], [7.977, 2.748, 7.072], [0.426, 9.484, 7.654], [8.916, 8.676, 14.744], [2.584, 2.646, 5.944], [4.185, 0.449, 6.405], [9.515, 9.741, 5.467], [2.023, 5.54, 10.284], [2.039, 4.202, 7.971], [7.746, 1.691, 8.267], [0.72, 9.229, 12.118], [6.371, 1.012, 7.81], [3.224, 1.835, 9.31], [0.568, 9.525, 6.028], [6.018, 4.902, 13.272], [5.067, 4.393, 9.456], [3.191, 5.266, 11.459], [9.56, 9.828, 8.442], [6.341, 0.077, 10.608], [1.297, 8.131, 5.53], [8.195, 6.258, 10.337], [3.903, 0.5, 9.922], [8.597, 4.931, 5.83], [7.98, 6.59, 13.127], [7.576, 2.215, 9.767], [1.856, 2.797, 11.951], [0.085, 3.268, 6.442], [8.383, 4.354, 12.038], [4.653, 4.611, 11.025], [8.351, 9.051, 7.686], [9.152, 0.88, 8.272], [5.559, 10.349, 7.063], [2.244, 1.516, 12.841], [10.097, 6.882, 11.699], [2.138, 6.81, 7.706], [2.272, 2.515, 10.396], [9.777, 9.106, 9.884], [6.304, 2.571, 11.955], [2.603, 4.159, 12.471], [9.245, 4.48, 8.414], [2.243, 1.184, 8.097], [7.773, 6.522, 7.781], [8.733, 5.965, 11.834], [4.256, 8.055, 12.253], [9.147, 3.828, 6.906], [1.614, 5.299, 5.647], [7.032, 3.704, 12.886], [8.038, 7.598, 5.445], [1.598, 0.23, 5.694], [6.657, 4.666, 9.041], [1.607, 3.85, 6.452], [4.051, 5.562, 8.964], [10.165, 6.702, 6.81], [6.602, 9.758, 5.924], [7.124, 1.424, 11.112], [1.216, 6.734, 6.371], [9.609, 0.268, 16.486], [5.642, 7.609, 12.974], [5.045, 9.86, 9.871], [2.69, 1.112, 6.527], [6.459, 6.418, 13.657], [3.379, 6.696, 12.171], [10.04, 8.497, 11.365], [4.622, 8.578, 10.75], [8.194, 7.627, 18.342], [8.066, 5.465, 8.962], [4.454, 2.92, 8.958], [8.416, 1.07, 12.019], [8.619, 6.443, 6.409], [5.19, 9.317, 8.295], [2.451, 5.576, 8.719], [8.099, 9.102, 6.074], [5.582, 3.896, 23.738], [4.113, 7.396, 25.125], [2.817, 2.149, 25.5], [1.773, 5.717, 21.825], [5.259, 9.146, 25.551], [2.593, 3.733, 16.694], [9.545, 5.5, 21.694], [8.112, 3.898, 23.548], [4.239, 5.35, 21.133], [6.699, 5.646, 24.029], [1.448, 2.149, 24.025], [6.828, 8.214, 17.616], [4.211, 9.29, 21.422], [4.739, 7.422, 19.794], [1.449, 9.148, 24.023], [5.905, 5.755, 20.113], [0.01, 2.146, 25.552], [0.508, 2.157, 20.109], [4.542, 10.284, 18.817], [2.818, 9.151, 25.498], [2.816, 5.652, 25.499], [4.112, 0.396, 25.128], [5.445, 6.938, 16.902], [9.752, 3.934, 19.668], [8.356, 3.798, 21.461], [7.388, 7.399, 19.861], [1.646, 2.111, 21.904], [4.492, 8.911, 16.39], [3.042, 0.426, 21.443], [2.862, 7.398, 23.541], [1.68, 9.096, 21.862], [5.257, 5.645, 25.551], [9.953, 0.479, 13.937], [8.067, 5.649, 25.504], [1.02, 5.613, 18.052], [8.284, 0.436, 18.145], [0.332, 3.899, 23.739], [9.572, 2.149, 21.55], [0.333, 7.398, 23.738], [0.011, 9.148, 25.551], [9.363, 7.398, 25.131], [6.984, 5.772, 21.889], [7.086, 2.129, 21.95], [3.11, 3.717, 21.47], [8.672, 6.176, 17.868], [0.415, 9.14, 20.158], [4.111, 3.895, 25.129], [8.113, 0.398, 23.546], [9.502, 9.256, 21.581], [8.069, 2.15, 25.506], [8.114, 7.397, 23.547], [0.546, 5.584, 20.191], [4.123, 2.069, 21.137], [6.7, 2.148, 24.031], [6.995, 9.125, 21.91], [1.152, 5.562, 15.279], [1.701, 0.375, 19.934], [2.862, 0.398, 23.542], [5.584, 0.398, 23.739], [9.365, 0.396, 25.129], [0.334, 0.398, 23.735], [1.448, 5.649, 24.025], [3.154, 7.438, 21.267], [5.259, 2.147, 25.555], [6.7, 9.147, 24.028], [8.24, 0.481, 21.435], [5.586, 7.397, 23.738], [9.362, 3.897, 25.132], [8.068, 9.15, 25.504], [8.551, 7.35, 21.562], [2.86, 3.898, 23.544], [0.01, 5.648, 25.553], [9.982, 7.295, 20.101], [9.182, 8.922, 18.382], [9.47, 2.412, 13.183], [0.455, 1.323, 16.198], [8.369, 2.345, 17.795], [1.68, 0.343, 15.496], [7.093, 0.153, 19.75], [1.876, 7.557, 19.81], [7.103, 4.071, 19.912], [9.69, 0.546, 19.665], [0.101, 2.681, 15.219], [2.044, 5.32, 16.673], [8.577, 9.87, 13.618], [3.526, 9.178, 13.118], [1.916, 10.209, 13.316], [7.814, 3.045, 14.11], [6.521, 0.391, 16.918], [5.986, 5.451, 18.077], [8.126, 4.241, 18.22], [4.858, 10.444, 17.128], [6.307, 6.532, 15.256], [1.816, 3.799, 19.954], [0.891, 1.865, 17.771], [5.835, 9.083, 20.246], [8.562, 8.94, 12.087], [3.447, 6.408, 16.713], [7.06, 10.401, 14.06], [3.918, 1.165, 16.493]]}, "structure_after_r2SCAN": {"cell_angstrom": [10.5, 10.5, 31.0], "elements": "O O O O O O O O O Si O O Si Si O Si Si Si O O O O O O O Si O O O O O Si O O O O O O O O O O Si Si Si O Si O O O Si O O O Si Si O O Si Si Si O Si O Si Si O O Si O Si Si O Hf O O O O O O O Hf Hf O O O Hf Hf O Hf O O O Hf Hf O Hf O O O Hf O O O O O O Hf O O O O Hf O O Hf O Hf Hf O O O O Hf O Hf O O O O O Hf O Hf Hf O Hf Hf O Hf O Hf O O O O Sc Tc O O O O O O O Tc Tc O Sc O O O Sc Tc O O O Sc O O O O", "tags": "1001000100101011101011011101100011011110001100100000001011101111101100002221211212211121211222111111121212112122211111221221121112222212212221221111111111111111111111111111", "positions_angstrom": [[0.27, 3.179, 11.996], [7.977, 2.748, 7.072], [0.426, 9.484, 7.654], [9.146, 8.662, 14.71], [2.584, 2.646, 5.944], [4.185, 0.449, 6.405], [9.515, 9.741, 5.467], [2.022, 5.542, 10.283], [2.039, 4.202, 7.971], [7.746, 1.691, 8.267], [0.653, 9.269, 12.171], [6.371, 1.012, 7.81], [3.227, 1.83, 9.313], [0.568, 9.525, 6.028], [6.038, 4.896, 13.35], [5.069, 4.398, 9.46], [3.195, 5.285, 11.454], [9.56, 9.828, 8.442], [6.36, 0.093, 10.622], [1.297, 8.131, 5.53], [8.183, 6.273, 10.332], [3.919, 0.499, 9.921], [8.597, 4.931, 5.83], [7.943, 6.643, 13.11], [7.597, 2.21, 9.778], [1.829, 2.839, 11.937], [0.085, 3.268, 6.442], [8.372, 4.397, 12.062], [4.664, 4.633, 11.032], [8.351, 9.051, 7.686], [9.152, 0.88, 8.272], [5.559, 10.349, 7.063], [2.155, 1.568, 12.874], [10.079, 6.905, 11.712], [2.138, 6.81, 7.706], [2.273, 2.499, 10.407], [9.776, 9.118, 9.892], [6.344, 2.58, 11.981], [2.604, 4.176, 12.466], [9.245, 4.48, 8.414], [2.243, 1.184, 8.097], [7.773, 6.522, 7.781], [8.708, 5.997, 11.833], [4.239, 8.075, 12.291], [9.147, 3.828, 6.906], [1.614, 5.299, 5.647], [7.061, 3.714, 12.918], [8.038, 7.598, 5.445], [1.598, 0.23, 5.694], [6.657, 4.666, 9.041], [1.607, 3.85, 6.452], [4.051, 5.562, 8.964], [10.165, 6.702, 6.81], [6.602, 9.758, 5.924], [7.158, 1.429, 11.133], [1.216, 6.734, 6.371], [9.838, 0.273, 16.638], [5.562, 7.6, 13.118], [5.068, 9.865, 9.881], [2.69, 1.112, 6.527], [6.459, 6.421, 13.711], [3.365, 6.719, 12.16], [10.016, 8.516, 11.37], [4.672, 8.601, 10.807], [8.442, 7.689, 18.528], [8.066, 5.465, 8.962], [4.448, 2.925, 8.976], [8.445, 1.074, 12.065], [8.619, 6.443, 6.409], [5.19, 9.317, 8.295], [2.451, 5.576, 8.719], [8.099, 9.102, 6.074], [5.888, 3.966, 23.968], [4.419, 7.466, 25.356], [3.123, 2.219, 25.731], [2.076, 5.783, 22.064], [5.565, 9.216, 25.781], [2.653, 3.998, 16.56], [9.84, 5.57, 21.922], [8.418, 3.967, 23.778], [4.539, 5.374, 21.335], [7.005, 5.716, 24.259], [1.754, 2.219, 24.256], [7.1, 8.263, 17.752], [4.488, 9.395, 21.681], [5.014, 7.517, 20.13], [1.756, 9.218, 24.253], [6.173, 5.831, 20.296], [0.317, 2.216, 25.782], [0.789, 2.224, 20.312], [4.827, 10.32, 19.027], [3.124, 9.221, 25.728], [3.122, 5.722, 25.73], [4.419, 0.466, 25.358], [5.705, 7.017, 17.008], [10.038, 4.012, 19.886], [8.63, 3.882, 21.674], [7.65, 7.488, 20.051], [1.922, 2.179, 22.126], [4.79, 9.016, 16.547], [3.307, 0.512, 21.67], [3.169, 7.468, 23.771], [1.963, 9.166, 22.085], [5.564, 5.715, 25.781], [10.047, 0.528, 14.003], [8.373, 5.719, 25.735], [1.255, 5.7, 18.273], [8.577, 0.471, 18.352], [0.638, 3.968, 23.969], [9.859, 2.229, 21.747], [0.64, 7.468, 23.968], [0.317, 9.218, 25.781], [9.67, 7.467, 25.361], [7.271, 5.843, 22.098], [7.385, 2.206, 22.17], [3.388, 3.783, 21.69], [8.922, 6.234, 18.075], [0.683, 9.204, 20.386], [4.418, 3.965, 25.359], [8.419, 0.468, 23.776], [9.787, 9.328, 21.809], [8.375, 2.219, 25.736], [8.42, 7.466, 23.777], [0.836, 5.669, 20.435], [4.395, 2.136, 21.349], [7.006, 2.218, 24.261], [7.286, 9.189, 22.139], [1.27, 6.107, 15.526], [1.977, 0.446, 20.144], [3.168, 0.468, 23.772], [5.891, 0.468, 23.969], [9.671, 0.466, 25.36], [0.64, 0.468, 23.965], [1.754, 5.719, 24.255], [3.434, 7.522, 21.519], [5.565, 2.216, 25.786], [7.007, 9.217, 24.258], [8.536, 0.557, 21.652], [5.893, 7.466, 23.968], [9.669, 3.967, 25.362], [8.374, 9.22, 25.734], [8.811, 7.419, 21.772], [3.166, 3.968, 23.774], [0.316, 5.718, 25.783], [10.243, 7.368, 20.331], [9.446, 8.973, 18.588], [9.528, 2.422, 13.216], [0.626, 1.4, 16.326], [8.75, 2.374, 18.009], [1.845, 0.478, 15.55], [7.388, 0.22, 19.973], [2.15, 7.596, 20.059], [7.41, 4.174, 20.09], [9.973, 0.598, 19.882], [0.156, 2.724, 15.358], [2.201, 5.591, 16.816], [8.7, 9.878, 13.644], [3.471, 9.197, 13.13], [1.876, 10.254, 13.347], [7.87, 3.05, 14.125], [6.781, 0.503, 17.145], [6.147, 5.591, 18.271], [8.505, 4.276, 18.444], [5.127, 10.523, 17.34], [6.44, 6.531, 15.33], [2.086, 3.87, 20.178], [1.162, 1.943, 17.871], [6.103, 9.18, 20.501], [8.545, 8.968, 12.1], [3.654, 6.592, 16.97], [7.206, 10.374, 14.2], [4.144, 1.23, 16.755]]}, "run_times": ["melt and quench of 2 cells with the learned potential PET-MAD, 64 runs (172 atoms): 2,296 to 7,483 s each on 4 vCPUs (AMD EPYC, Intel Xeon).", "r²SCAN relaxation, 128 runs (172 atoms): 174 to 1,281 s each on 16 vCPUs (AMD EPYC, Intel Xeon).", "HSE06 single point, 4 runs (172 atoms): 741 to 2,002 s each on 16 vCPUs (AMD EPYC, Intel Xeon)."]}